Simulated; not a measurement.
{"formula": "Co2Al5", "space_group": "P6_3/mmc", "property": "relaxed structure and ground state", "method": {"name": "BLYP", "program": "dft", "in_general": "The crystal is relaxed with density functional theory in a plane-wave PAW code, using BLYP, a GGA functional, with spin. DFT starts from a learned potential's guess (PET-MAD or PET-OMat) where that lies near the starting structure, and from the starting structure too where the guess goes far. A few collinear magnetic orders are tried wherever a moment survives, and the relaxation keeps the starting symmetry unless such an order lowers it. All this is at 0 K, for perfectly ordered crystals, without zero-point energy, spin–orbit coupling, a Hubbard U or long-range dispersion forces."}, "values": {"volume_Å3_per_atom": 14.27, "density_g_per_cm3": 4.2, "formation_energy_eV_per_atom": -0.482, "band_gap_eV": 0.0, "magnetic_order": "none"}, "structure": {"cell": {"a": 7.764, "c": 7.657}, "sites": [["Co", "2c", "1/3", "2/3", 0.25], ["Co", "6h", 0.869, 0.738, 0.25], ["Al", "2a", 0, 0, 0], ["Al", "6h", 0.5305, 0.061, 0.25], ["Al", "12k", 0.1937, 0.3874, 0.0605]], "relaxed_in": "BLYP", "starting_structure": "a measured one from the Crystallography Open Database", "before_relaxation": {"space_group": "P6_3/mmc", "cell": {"a": 7.656, "c": 7.539}, "sites": [["Co", "2c", "1/3", "2/3", 0.25], ["Co", "6h", 0.872, 0.744, 0.25], ["Al", "2a", 0, 0, 0], ["Al", "6h", 0.533, 0.066, 0.25], ["Al", "12k", 0.196, 0.392, 0.061]]}}, "measured": ["Measured at an unlisted temperature: a = 7.656 Å and c = 7.539 Å (Bradley and Cheng, Zeitschrift für Kristallographie, 1938; COD 1010445). Cells that old were often given in kX units, and so may be 0.2% too short. The relaxed volume is 4.5% larger. In the measured cell, the relaxed fractional coordinates put every atom within 0.04 Å of its measured place."], "notes_on_the_results": {"notes": ["Relaxed Co₂Al₅: space group P6_3/mmc, 28 atoms in the primitive cell, 14.27 Å³ per atom, 4.20 g/cm³", "Neighbours: Co1 has 9 Al (6 at 2.37 and 3 at 2.65 Å). Co2 has 10 Al at 2.40 to 2.72 Å and 2 Co at 3.05 Å [icosahedron]. Al1 has 6 Co at 2.60 Å and 6 Al at 2.65 Å [icosahedron]. Al2 has 3 Co (2 at 2.40 and 1 at 2.65 Å) and 8 Al (4 at 2.77 and 4 at 3.02 Å). Al3 has 4 Co (1 at 2.37, 1 at 2.52 and 2 at 2.72 Å) and 8 Al at 2.65 to 3.02 Å.", "Formation energy: −0.482 eV per atom, from ferromagnetic hcp Co (space group P6_3/mmc) and fcc Al (space group Fm-3m).", "Magnetism: no moments. No lower state came from starting with parallel or opposed spins.", "Band gap (BLYP): none, so it is a metal. The density of states at the Fermi level, averaged over about 0.1 eV, is 0.13 per eV per atom."]}, "run_times": {"this_calculation": ["The learned potential PET-OMat, first guess at the structure, which DFT may not use (28 atoms): 12 s on 4 vCPUs (AMD EPYC).", "BLYP single point, 6 runs (28 atoms): from 9 s (3×3×3 k-mesh, spin-polarised) to 41 s (5×5×5 k-mesh, spin-polarised, light settings) on 4 vCPUs, summing to 2.1 min.", "BLYP single point, 5 runs: from 7 s (28 atoms, 7×7×7 k-mesh) to 40 s (56 atoms, 90 k-points, spin-polarised, light settings) on 16 vCPUs (AMD EPYC), summing to 1.9 min.", "BLYP relaxation (28 atoms, 5×5×5 k-mesh, 6 steps): 8 s on 16 vCPUs (AMD EPYC).", "BLYP single point with band energies (28 atoms, 5×5×5 k-mesh, bands at 80 k-points): 9 s on 16 vCPUs (AMD EPYC).", "Together these used 44 vCPU-minutes."]}}